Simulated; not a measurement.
{"formula": "Li2In2SiS6", "space_group": "Cc", "property": "lattice thermal conductivity", "of": {"temperature_K": 600}, "method": {"name": "the phonons' Boltzmann equation with three-phonon, four-phonon and isotope scattering, and wave-like tunnelling between branches, on forces from r²SCAN", "program": "The DFT code, phono3py 4.13 and FourPhonon 1.3, with our own scripts for the force constants", "known_error": "In our test of r²SCAN near 300 K on 7 crystals with such strongly damped phonons, it was typically a factor of 1.4 from the measured value, and mostly too low."}, "notes": ["The conductivity is a mean over directions, for the perfect lattice as it is at 0 K, whether or not that survives to this temperature.", "The force constants were fitted to the forces in 142 randomly displaced supercells, with Born charges found by perturbation theory with r²SCAN.", "The strongest bonds set the cubic forces' share, which says little of a loosely held atom.", "The carriers' medians are weighted by the heat that each mode carries, and that of the free path needn't be the product of the other two. These medians follow whichever modes still carry the heat, so more scattering can raise them.", "Branches are counted from the lowest at each wavevector.", "The phonons' mesh has 350 wavevectors, and a listed mode's share of the heat is that of all its equivalent wavevectors together. The modes nearest Γ also stand for the longer waves that the mesh misses, so their shares, and those of the lowest frequencies, depend on the mesh. The four-phonon rates are sampled at random, so the lifetime and share of a mode that is scattered mostly that way can be far off.", "Tunnelling between branches is in the conductivity, and is left out of the shares of the heat and of the medians.", "An element's sites are numbered in the order in which the structure lists them.", "Wavevectors q are in the reciprocal axes of the conventional cell.", "The remaining notes are on the crystal's structure and ground state.", "The gap in r²SCAN is typically 20 to 30% too narrow, by our tests."], "caution": "Some of these results are doubtful; see the notes after them.", "structure": {"cell": {"a": 12.17, "b": 7.077, "c": 12.15, "beta": 110.04}, "sites": [["Li", "4a", 0, 0.101, 0], ["Li", "4a", 0.2082, 0.2937, 0.6599], ["In", "4a", 0.0218, 0.4022, 0.3093], ["In", "4a", 0.344, 0.0694, 0.0046], ["Si", "4a", 0.2741, 0.2322, 0.2483], ["S", "4a", 0.0159, 0.2545, 0.4916], ["S", "4a", 0.2007, 0.2563, 0.0638], ["S", "4a", 0.2065, 0.0142, 0.7998], ["S", "4a", 0.2259, 0.4768, 0.3226], ["S", "4a", 0.3953, 0.2293, 0.6189], ["S", "4a", 0.4587, 0.2428, 0.3046]], "relaxed_in": "r²SCAN", "starting_structure": "a measured one from the Crystallography Open Database"}, "values": {"conductivity_W_per_m_K": 1.1, "conductivity_by_axis_W_per_m_K": {"a": 1.2, "b": 0.88, "c": 1.3}, "principal_conductivities_W_per_m_K": [0.88, 1.1, 1.3], "isotopically_pure_conductivity_W_per_m_K": 1.1, "conductivity_in_100_nm_grains_W_per_m_K": 0.85, "conductivity_by_axis_within_one_100_nm_grain_W_per_m_K": {"a": 0.94, "b": 0.7, "c": 0.99}, "frequency_below_which_heat_is_carried_in_100_nm_grains_cm-1": {"50%": 34, "90%": 86}, "percent_of_heat_by_the_lowest_three_branches_in_100_nm_grains": 74, "lattice_thermal_diffusivity_mm2_per_s": 0.62, "isochoric_heat_capacity_MJ_per_m3_K": 1.79, "heat_carriers": {"median_free_path_nm": 28, "median_speed_km_per_s": 2.2, "median_lifetime_ps": 11, "percent_of_heat_capacity_that_carries_half_the_heat": 0.33}, "frequency_below_which_heat_is_carried_cm-1": {"50%": 31, "90%": 67}, "percent_of_heat_by_frequency_cm-1": {"0 to 20": 22, "20 to 40": 47, "40 to 60": 20, "60 to 80": 3, "80 to 100": 3, "100 to 120": 1, "over 120": 4}, "percent_of_heat_by_branch": {"1": 27, "2": 33, "3": 21, "4": 3, "5": 5, "6": 1, "7 to 66": 11}, "modes_that_carry_the_most_heat": [{"branch": 2, "at": "q = (1/5, 0, 0)", "equivalent_wavevectors": 2, "frequency_cm-1": 15, "speed_km_per_s": 2.5, "lifetime_ps": 62, "percent_of_heat": 3.7}, {"branch": 2, "at": "q = (0, 0, 1/5)", "equivalent_wavevectors": 2, "frequency_cm-1": 14, "speed_km_per_s": 2.5, "lifetime_ps": 55, "percent_of_heat": 3.1}, {"branch": 3, "at": "q = (0, 0, 1/5)", "equivalent_wavevectors": 2, "frequency_cm-1": 26, "speed_km_per_s": 4.3, "lifetime_ps": 18, "percent_of_heat": 3.0}, {"branch": 1, "at": "q = (1/5, 0, 0)", "equivalent_wavevectors": 2, "frequency_cm-1": 14, "speed_km_per_s": 2.3, "lifetime_ps": 62, "percent_of_heat": 3.0}, {"branch": 3, "at": "q = (1/5, 0, −1/5)", "equivalent_wavevectors": 2, "frequency_cm-1": 31, "speed_km_per_s": 4.3, "lifetime_ps": 17, "percent_of_heat": 2.9}, {"branch": 2, "at": "q = (0, 1/7, 1/5)", "equivalent_wavevectors": 4, "frequency_cm-1": 22, "speed_km_per_s": 2.3, "lifetime_ps": 28, "percent_of_heat": 2.8}, {"branch": 1, "at": "q = (0, 1/7, 0)", "equivalent_wavevectors": 2, "frequency_cm-1": 15, "speed_km_per_s": 2.2, "lifetime_ps": 48, "percent_of_heat": 2.6}, {"branch": 2, "at": "q = (0, 1/7, 0)", "equivalent_wavevectors": 2, "frequency_cm-1": 18, "speed_km_per_s": 2.5, "lifetime_ps": 33, "percent_of_heat": 2.5}], "heat_capacity_weighted_anharmonic_linewidth_percent_of_frequency": 6.9, "that_linewidth_without_four_phonon_scattering_percent": 3.2, "cubic_forces_at_classical_thermal_displacements_percent_of_harmonic": 26, "four_phonon_percent_of_heat_carrying_phonons_scattering": 17, "tunnelling_percent_of_conductivity": 22}, "ground_state": {"method": "r²SCAN", "program": "dft", "energy_above_hull_meV_per_atom": 0, "magnetic_order": "none"}, "notes_on_the_results": {"notes": ["The direction of the lowest principal value lies along b.", "The conductivity would be 18% higher without four-phonon scattering, and unchanged in the relaxation-time approximation.", "Our own correction for the longest sound waves, which phono3py's mesh samples poorly, gives 15% of the conductivity.", "The grains' walls are taken to scatter every phonon. The conductivity in grains includes 0.24 W/(m K) of tunnelling, which was calculated again with the walls' scattering added to the modes' widths. The values by axis within one grain include tunnelling.", "Tunnelling isn't calculated again for the mean values without four-phonon scattering and with one isotope of each element, but is held at 0.24 W/(m K).", "By the fitted force constants, the lowest optical mode at Γ is 50 cm⁻¹, with 60% of its kinetic energy on In (41% on In2 and 20% on In1) and 34% on S (11% on S2); and the lowest mode of the waves that double the cell, at q = (0, 0, 1/2), is 32 cm⁻¹, with 54% of its kinetic energy on In (28% on In2 and 26% on In1) and 39% on S. Under 40 cm⁻¹ the fit can be off by tens of cm⁻¹, and can hide a weak instability. A mode can be low because its atoms are heavy, so these shares needn't show which atom is held most loosely.", "At 600 K its phonons are strongly damped. Heat then also shifts their frequencies, which is left out, and can change the value by a third or more.", "A separate calculation of its harmonic spectrum, by frozen waves, found no imaginary mode at its own wavevectors."]}, "run_times": {"this_property": ["Drawing of randomly displaced supercells: 3 s on 4 vCPUs (AMD EPYC).", "r²SCAN single point, 146 runs: from 6 s (66 atoms, 6 k-points) to 52 s (110 atoms, 6 k-points) on 16 vCPUs, summing to 49 min.", "r²SCAN DFPT permittivity and Born charges with their ground state (22 atoms, 32 k-points, further k-points of its own for the field's response): 53 s on 16 vCPUs (AMD EPYC).", "phono3py and FourPhonon, phonon Boltzmann transport with three-phonon scattering and randomly sampled four-phonon processes, after a fit of force constants to given forces (22 atoms, 350 three-phonon q-points): 16 min on 16 vCPUs (AMD EPYC).", "Together these used 18 vCPU-hours."]}}